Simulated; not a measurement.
{"formula": "NaMoF6", "space_group": "C2/m", "property": "Bader charges", "method": {"name": "r²SCAN+U (U = 2.7 eV on Mo), with Bader's analysis of the density", "program": "our DFT code", "known_error": "In our tests on over 100 crystals, our DFT code's and VASP's mean charges of an element differed by 0.01 e in the median, and by about 0.3 e at most, in perchlorates, where our DFT code's match a calculation with all the electrons."}, "notes": ["A Bader charge is not an oxidation state: in a salt it's usually smaller, and in an alloy it also counts how the atoms share the space.", "Our own script averages the atoms' charges, and gives any maximum of the density on a bond between two like atoms of a non-metal or metalloid to those atoms.", "The remaining notes are on the crystal's structure and ground state.", "The gap in r²SCAN+U may be too narrow, but a U on Mo or W can also open a gap in a crystal that is really a metal.", "r²SCAN+U can choose the wrong magnetic order, or give one to a crystal that really has none.", "A U can give moments to a compound with one d electron that really has none, as it does the metal SrVO₃, and VO₂, whose ions really pair.", "With a U, an order of the d orbitals can distort a crystal far more than it really does."], "caution": "The crystal's structure or ground state is in some doubt; see the notes after the results.", "values": {"mean_charges_e": {"Na": 0.92, "Mo": 3.02, "F": -0.66}, "mean_basin_volumes_Å3": {"Na": 8.2, "Mo": 8.9, "F": 17.0}}, "structure": {"cell": {"a": 9.71, "b": 5.978, "c": 5.562, "beta": 124.71}, "sites": [["Na", "2a", 0, 0, 0], ["Mo", "2d", 0, 0.5, 0.5], ["F", "4i", 0.2729, 0, 0.1674], ["F", "8j", 0.0498, 0.2724, 0.3276]], "relaxed_in": "r²SCAN+U (U = 2.7 eV on Mo)", "starting_structure": "a calculated one from the Materials Project"}, "ground_state": {"method": "r²SCAN+U", "program": "our DFT code", "energy_above_hull_meV_per_atom": 0, "magnetic_order": "ferromagnetic", "kind_of_order_is_decided_in_this_method": false}, "notes_on_the_results": {"notes": ["The basins leave out 10% of the cell, where the density is under 0.001 electrons per bohr³.", "The remaining notes are on the crystal's structure and ground state.", "The crystal's relaxation moved far from the starting structure.", "The crystal's relaxation began in space group Fm-3m with 8 atoms in the primitive cell, and didn't keep that symmetry.", "The magnetic order is undecided, since the lowest states are too close to rank with confidence."]}, "run_times": {"this_property": ["Our DFT code, r²SCAN+U single point with Bader charges (8 atoms, 336 k-points, spin-polarised): 12 s on 16 vCPUs (AMD EPYC)."]}}